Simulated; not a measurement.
{"formula": "RbF", "space_group": "Fm-3m", "property": "an error bar on a formation energy", "method": {"name": "BEEF-vdW's ensemble, starting from the crystal as relaxed in r²SCAN", "program": "VASP 6.6.1", "settings": {"compare": "elements"}, "run_in": "BEEF-vdW", "as_run": ["Energies in BEEF-vdW, by VASP. Each spread is one standard deviation over its ensemble of functionals, with the structures and densities held.", "The crystal was relaxed again in BEEF-vdW, and its volume grew by 10.4%."], "by_quantity": ["formation energy: BEEF-vdW, with its ensemble's spread"], "in_general": "The crystal, its elements and competing phases are relaxed in BEEF-vdW, a trained functional with an ensemble of variants (Wellendorff et al., 2012). Of our 124 nonmagnetic compounds, 65% had a measured enthalpy within one spread. BEEF-vdW's formation enthalpies were 0.18 eV per atom too shallow for insulators, 0.12 for carbides, nitrides and borides, and about right for intermetallics. The spread misses errors that all variants share, as in NiO. VASP gives the energies, their parts, forces and stresses, and ASE makes the ensemble's members from the parts. Our own scripts step the structures to their minima, take differences between phases, and work out the members' spread and shares."}, "notes": ["Energies in BEEF-vdW, by VASP. Each spread is one standard deviation over its ensemble of functionals, with the structures and densities held.", "It wasn't set against any competing phase."], "caution": "Some of these results are doubtful; see the notes after them.", "values": {"formation_energy_in_BEEF-vdW_in_eV_per_atom": "-2.807 (relaxed again to a volume 10% larger than its ground state's)", "spread_of_the_formation_energy_over_BEEF-vdW's_ensemble_in_eV_per_atom": "0.22 (relaxed again to a volume 10% larger than its ground state's)"}, "structure": {"cell": {"a": 5.636}, "sites": [["Rb", "4a", 0, 0, 0], ["F", "4b", 0.5, 0.5, 0.5]], "relaxed_in": "r²SCAN", "starting_structure": "a measured one from the Crystallography Open Database"}, "notes_on_the_results": {"notes": ["The crystal was relaxed again in BEEF-vdW, and its volume grew by 10.4%.", "Formation energy: −2.807 eV per atom, with a spread of 0.220, from bcc Rb (space group Im-3m) and F₂ molecules.", "In BEEF-vdW the crystal relaxed again to a volume 10% larger than its ground state's. So a difference from a value for the ground state's structure may be partly the structure's."], "on_the_method": {"uncertainty_of_the_calculation": {"formation energy": "0.22 eV per atom"}}}, "run_times": {"this_calculation": ["VASP, BEEF-vdW single point, 2 runs (2 atoms): 13 s (5×5×5 k-mesh, light settings) and 18 s (7×7×7 k-mesh) on 16 vCPUs (AMD EPYC).", "The learned potential PET-OMat, finite-difference Hessian to precondition DFT's relaxation (2 atoms): 8 s on 4 vCPUs (AMD EPYC).", "VASP, BEEF-vdW relaxation (2 atoms, 5×5×5 k-mesh, 4 steps): 44 s on 16 vCPUs (AMD EPYC).", "VASP, BEEF-vdW single point with its error ensemble, 3 runs: from 20 s (2 atoms, 7×7×7 k-mesh) to 3.0 min (2 atoms, 1 k-point) on 16 vCPUs, summing to 3.8 min.", "Together these used 81 vCPU-minutes."]}}